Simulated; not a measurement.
{"material": "amorphous In₇₀Zn₂₀Sn₁₀ oxide", "nominal_atomic_percent": {"In": 28.57, "O": 59.18, "Sn": 4.08, "Zn": 8.16}, "how_its_cells_were_made": "The learned potential PET-MAD-S 1.6 cooled 6 melts of about 98 atoms (starting temperature 3100 to 3800 K) at 74 to 250 K/ps, with its pressure corrected to DFT's, to 45% of their starting temperature, and then to 300 K in a few ps. VASP, in r²SCAN+rVV10 without spin, then relaxed each glass's atoms and volume at 0 K. Springs kept the hot anions from pairing. So fast a quench leaves more disorder than a real glass has, and the composition may really crystallise or unmix.", "cell": "Number 5 of 6. One cell's values scatter about the glass's.", "atoms_in_the_cell": {"In": 28, "O": 58, "Sn": 4, "Zn": 8}, "structure": {"method": "A learned potential's quench, last relaxed in r²SCAN+rVV10 by our DFT code.", "cubic_cell_side_angstrom": 10.895, "positions_angstrom": {"In": [[1.87, 2.3, 6.63], [6.75, 1.05, 9.7], [1.44, 6.67, 5.13], [1.78, 5.63, 2.02], [7.27, 2.15, 3.46], [4.48, 0.94, 1.34], [8.96, 7.34, 7.09], [6.2, 9.11, 7.54], [10.68, 3.44, 4.26], [4.99, 6.65, 3.23], [10.29, 2.35, 8.82], [10.19, 7.75, 1.71], [6.61, 5.42, 8.19], [9.3, 9.82, 9.72], [4.87, 4.37, 0.49], [4.3, 8.35, 0.19], [9.77, 2.17, 1.17], [3.44, 3.09, 3.67], [5.47, 1.63, 6.48], [2.37, 5.02, 8.73], [2.39, 8.79, 2.8], [0.9, 7.68, 9.65], [4.3, 4.83, 6.2], [7.21, 6.76, 0.64], [8.64, 0.23, 6.79], [1.45, 10.58, 0.24], [9.81, 10.57, 3.66], [8.23, 3.44, 6.42]], "O": [[4.29, 4.94, 4.21], [7.22, 7.41, 8.27], [0.34, 5.68, 8.96], [2.6, 1.65, 2.08], [1.36, 2.97, 8.52], [5.24, 10.45, 6.09], [2.86, 6.98, 9.74], [6.07, 5.39, 1.88], [3.26, 3.91, 10.16], [1.81, 9.67, 9.14], [10.34, 0.29, 8.3], [2.4, 0.26, 6.99], [3.03, 10.37, 4.07], [7.62, 10.33, 8.52], [4.5, 5.56, 8.12], [5.2, 1.98, 3.09], [6.59, 5.22, 10.24], [1.22, 4.89, 3.9], [7.43, 1.54, 5.55], [3.81, 2.75, 5.91], [3.2, 9.81, 1.16], [1.83, 8.52, 6.36], [8.08, 3.23, 1.87], [8.54, 0.45, 0.22], [7.71, 0.15, 3.03], [0.67, 10.25, 2.47], [10.84, 9.09, 0.12], [1.58, 2.27, 4.58], [8.23, 8.53, 0.16], [6.0, 8.26, 1.63], [10.46, 3.18, 6.44], [8.27, 2.05, 8.12], [10.33, 8.52, 8.23], [5.88, 2.53, 0.12], [0.85, 7.44, 3.14], [8.54, 3.87, 4.37], [3.46, 7.05, 1.7], [5.14, 1.1, 8.42], [3.09, 1.07, 10.5], [8.01, 9.06, 6.08], [10.12, 1.7, 3.18], [4.69, 7.92, 6.6], [0.58, 3.84, 1.18], [4.7, 9.1, 9.18], [0.58, 6.54, 0.55], [0.41, 1.49, 10.79], [3.24, 4.1, 1.79], [5.89, 10.66, 0.4], [3.41, 7.69, 4.34], [8.84, 8.82, 2.89], [8.62, 5.19, 7.54], [8.94, 6.02, 1.53], [6.9, 6.6, 4.14], [2.15, 5.2, 6.62], [9.34, 3.5, 10.31], [10.4, 6.49, 5.88], [6.18, 3.84, 6.77], [10.41, 10.61, 5.69]], "Sn": [[2.07, 2.72, 0.38], [7.41, 9.88, 1.44], [0.78, 9.95, 7.33], [3.6, 9.35, 5.65]], "Zn": [[3.87, 7.51, 8.23], [10.71, 5.04, 7.17], [1.62, 0.7, 3.51], [7.86, 5.17, 3.04], [10.39, 5.05, 10.82], [3.56, 0.01, 8.84], [7.76, 8.2, 4.42], [7.53, 3.63, 0.08]]}}, "density": {"method": "The volume that VASP's r²SCAN+rVV10 gave after the learned potential's quench.", "known_error": "It was 4% from the measured density (root mean square) in 45 oxide glasses and dense films.", "g_per_cm3": 6.6}, "thermal_conductivity": {"method": "Calculated by the harmonic theory of Allen and Feldman, in r²SCAN+rVV10 without spin, by our plane-wave PAW DFT code. That relaxed the cell's atoms again at its volume, to 0.003 eV/Å, and found its force constants by perturbation theory, at 500 eV and Γ. They were interpolated to 4×4×4 wavevectors, with the long-ranged forces of the Born charges. A mode's diffusivity sums its couplings to the others by the heat flux, and we gave that sum's delta function a Gaussian's standard deviation of 0.99 meV, which is four spacings of the lower half of the modes. The modes have Bose–Einstein statistics, and the structure is frozen at every temperature. Anharmonicity, the long free paths of sound waves, any electrons' heat and a film's interfaces are left out.", "known_error": "It usually reads low, and it failed its check on films. For about 55 bulk oxide glasses at room temperature, it gave a median 0.8 of the measured value, and 0.65 to 1.1 for eight in ten. About a quarter of those were measured as diffusivities, which we multiplied by our own heat capacities. For 19 oxide and nitride films the median was 0.8 too, but that range was 0.5 to 1.6, and it predicted the changes between one laboratory's films no better than assuming none. In–Zn and In–Ga–Zn oxides read 0.45 to 0.75, and no oxide of Hf or Zr could be checked. Other temperatures are nearly unchecked, and the cold values can be much lower still, as Si₃N₄'s was at 100 K.", "at_300_k_w_per_m_k": 0.787, "along_x_y_and_z_at_300_k_w_per_m_k": [0.817, 0.798, 0.746], "by_temperature_w_per_m_k": {"100 K": 0.439, "150 K": 0.578, "200 K": 0.676, "250 K": 0.742, "300 K": 0.787, "400 K": 0.841, "500 K": 0.87, "600 K": 0.887}}, "dielectric_response": {"method": "Perturbation theory in r²SCAN+rVV10 by our DFT code, on a shifted 2×2×2 mesh, with the ions' part from the harmonic modes at Γ. One soft mode can dominate that part in a cell.", "known_error": "These weren't themselves checked against measurements. In 356 oxide cells both constants were a median 2% above those of a method in VASP, whose static constant erred by about 25% against measured oxides. That one was 1.6 to 1.8 times too high for five of nine films with much La or Zr, and only 0.4 to 0.6 of the four highest measured constants, those of Nb₂O₅, SrTa₂O₆, LaLuO₃ and a bismuth borate.", "electronic_dielectric_constant": 4.51, "static_dielectric_constant": 15.5, "mean_born_charges_e": {"In": 3.25, "O": -2.13, "Sn": 3.94, "Zn": 2.11}}, "notes_on_the_results": {"remarks": ["3 of the 6 melts showed Bragg peaks at first, and ended amorphous only when cooled again, faster."]}, "run_times": ["r²SCAN+rVV10 relaxation, perturbation theory with a field and Allen–Feldman sums in our DFT code (98 atoms): 604 s on 16 vCPUs (AMD EPYC)."]}